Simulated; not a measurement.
{"film": "amorphous In–Ga oxide (In:Ga = 3:1)", "defect": "one added H", "method": "Plane-wave PAW DFT in VASP 6.6.1, with the potentials In_d, Ga_d_GW, Zn, O and H, at 450 eV, in a periodic amorphous cell of about 72 metal atoms, made self-consistent at the one k-point (¼, ¼, ¼). Each run begins with a rough one in PBEsol, which in a charged cell gives a BRMIX warning, as it starts from neutral atoms. Every run is a single point at a structure that r²SCAN relaxed in our DFT code, in a cell that a learned potential had quenched. A defect's structure is a minimum from a search about one site. It needn't be the lowest there, nor its charge the stable one. The cell has one defect for about 100 O, and a uniform background cancels any charge. Its O are matched to the perfect film's by the least movement, which also names any vacant site, and a distance from the defect is from the nearest of that site and its H. r²SCAN and LAK are meta-GGAs, and HSE06 is a screened hybrid. A quadrupole coupling, as NMR sees it, is C_Q = eQV_zz/h, where V_zz is the largest principal value in size of the electric field gradient at the nucleus, with the atoms at rest and no spin. η is that tensor's asymmetry, from 0 to 1, and near 1 the sign of C_Q means little. Q is 2.85783 for ²H, −25.58 for ¹⁷O, 772 for ¹¹⁵In, 107 for ⁷¹Ga and 122 for ⁶⁷Zn, in mb (Pyykkö, Mol. Phys. 116, 1328, 2018), the last good to 8%. The cores are frozen, so their polarisation is left out. The atoms described are any H, any hydroxyl's O, the nearest metal to any H on metal and, where electrons are trapped, the nearby metal or pair of metals whose spheres gain most s electrons in r²SCAN. Beside an H, those must also match the metals that hold the electrons in our DFT code. If that leaves no O or no metal, the most changed one is added, which is that within 4 Å whose 1s level the defect moves most, up or down. In, Ga and Zn count as bonded to O within 2.65, 2.35 and 2.5 Å, and to H within 2.45, 2.2 and 2.25, and H to O within 1.3.", "film's_making": "The film is modelled by 8 cubic, periodic and stoichiometric cells of 180 atoms, with no surface and no hydrogen of their own. A learned potential cooled each from a melt, at 10 K/ps from 1,900 to 700 K, at no pressure. r²SCAN relaxed the cells to zero pressure, though a cube keeps a shear stress of about 1 GPa, and aged them: it put a vacancy (neutral, and +2) or a proton at each O, or a hydride beside each metal atom, relaxed, undid that and relaxed again, and kept any form that was over 0.04 eV lower with no O–O or metal–metal bond. A wider search can still find lower ones. A sputtered or ALD film isn't made so, and its structure may differ.", "known_errors": "Against PySCF's r²SCAN with all electrons in 11 small molecules, the gradients at In, Ga and Zn were on average 10 to 12% too small with the usual potentials, and 2 to 4% with semicore ones, which free the next s and p shells. With either they were about 4% too small at O, and 3% too large at H. In four cells of amorphous InGaZnO₄, semicore potentials raised In's by 10%, Ga's by 9% and Zn's by 4%. No value here is corrected for that. In five defects' cells with the usual potentials, a cutoff of 600 eV or four k-points moved an element's in r²SCAN by under 1% on average. No larger cell was tried, and no second code has repeated a film.", "lab_check": "Against seven measured couplings of Zn, Ga and O in crystalline oxides and hydroxides, r²SCAN's median miss was 20%, which misses our bar of 15%, LAK's 20% and HSE06's 18%. r²SCAN's were 20 to 26% too small at three Ga, 43% at the one Zn, and up to 17% too large at three O. With semicore potentials, which we tried afterwards, its median miss was 18%. We found none at In or H, or in a film.", "series": "Quadrupole couplings: added H atoms in amorphous In–Ga oxide (In:Ga = 3:1)", "cell": {"name": "cell 8, site 134", "atoms_with_no_defect": "In54 Ga18 O108", "side_Å": 13.25, "film's_density_g/cm³": 6.51}, "charge": "−1", "hydrogen_is": "a hydroxyl", "atoms_within_4_Å_of_the_defect_or_described_below,_by_their_numbers_in_this_cell,_xyz_in_Å": "H 180: 0.00 0.00 0.00; O 111: -0.94 -0.29 0.13; O 72: 1.51 0.12 -0.85; Ga 69: 1.82 -1.51 -0.08; In 50: -1.72 1.56 -0.63; O 134: 0.95 -1.83 1.47; In 13: -0.91 -0.93 2.19; In 37: 0.16 -0.72 -2.56; O 131: -0.58 2.53 0.82; O 83: -0.58 1.25 -2.49; O 123: 1.15 -2.48 -1.63; O 119: 1.80 1.41 2.46; O 154: -1.76 -1.82 -2.35; In 12: 2.88 1.72 -1.14; O 157: -0.98 0.83 3.39; O 98: 1.44 3.26 -1.18; In 21: 1.35 3.25 1.40; O 136: -3.48 0.64 -1.38; O 92: -0.52 -3.84 -0.09; In 22: -2.35 -2.98 -0.80; In 36: -3.80 -0.93 2.34", "about_this_form": ["A wider search in r²SCAN has since found a lower form at this site and charge.", "Its H is bonded as at charge +1, and metals nearby trap the two further electrons. Except in Ga-rich films with no In, such forms nearly always lie over their site's form at +1 in HSE06, even with the Fermi level at the conduction edge.", "The film doesn't go back once this defect is undone, so its changes include a lasting rearrangement."], "nuclei": [{"nucleus": "²H of atom 180", "is": "a hydroxyl's H", "neighbours_(and_how_many_O_each_metal_has)": "nearest O at 0.991 and 1.74 Å; its O has In at 2.14 Å (6 O), In at 2.16 Å (5 O)", "C_Q_MHz": {"r²SCAN": 0.214, "LAK": 0.212, "HSE06": 0.216}, "η": {"r²SCAN": 0.09, "LAK": 0.09, "HSE06": 0.09}}, {"nucleus": "¹⁷O of atom 111", "is": "a hydroxyl's O", "neighbours_(and_how_many_O_each_metal_has)": "In at 2.14 Å (6 O), In at 2.16 Å (5 O); H at 0.991 Å", "from_the_defect_Å": 0.99, "in_the_perfect_film": "In at 2.06 Å (5 O), In at 2.14 Å (5 O), In at 2.14 Å (5 O)", "moved_from_there_Å": 0.49, "in_the_perfect_film_in_r²SCAN": {"C_Q_MHz": 4.75, "η": 0.26}, "C_Q_MHz": {"r²SCAN": -4.61, "LAK": -4.95, "HSE06": 4.63}, "η": {"r²SCAN": 0.96, "LAK": 0.8, "HSE06": 0.98}}, {"nucleus": "¹¹⁵In of atom 36", "is": "a metal with a share of the trapped electrons", "neighbours": "O at 2.14, 2.16, 2.33 and 2.48 Å; nearest metal In at 2.90 Å", "from_the_defect_Å": 4.56, "in_the_perfect_film": "O at 2.04, 2.09, 2.12, 2.25 and 2.30 Å; nearest metal In at 3.29 Å", "moved_from_there_Å": 0.12, "s_electrons_gained_in_r²SCAN": 0.21, "in_the_perfect_film_in_r²SCAN": {"C_Q_MHz": -318, "η": 0.24}, "C_Q_MHz": {"r²SCAN": -416, "LAK": -430, "HSE06": -439}, "η": {"r²SCAN": 0.23, "LAK": 0.22, "HSE06": 0.23}}], "other_atoms_within_4_Å": {"columns": "the atom (and its neighbours), its distance from the defect in Å, C_Q in MHz in the perfect film in r²SCAN, the same here in r²SCAN, LAK and HSE06, and η here in r²SCAN", "rows": ["O 72 (In2Ga) 1.74 4.72 4.25 4.00 4.46 0.59", "Ga 69 (4 O) 2.36 27.8 25.0 25.3 26.1 0.22", "In 50 (6 O, was 5 O) 2.40 -130 244 243 255 0.42", "O 134 (In2Ga) 2.53 2.96 -4.23 -4.02 -4.37 0.97", "In 13 (5 O) 2.55 388 -131 -131 -137 0.29", "In 37 (6 O) 2.66 188 204 201 214 0.29", "O 131 (In3, was In4) 2.72 1.22 5.74 5.26 6.05 0.36", "O 83 (In3) 2.84 5.40 5.79 5.42 6.06 0.36", "O 123 (In2Ga2) 3.18 2.73 2.77 2.70 2.74 0.84", "O 119 (In2Ga) 3.36 4.02 4.38 3.97 4.67 0.41", "O 154 (In2Ga) 3.45 5.31 5.29 4.93 5.50 0.19", "In 12 (5 O) 3.54 -164 -197 -195 -208 0.86", "O 157 (In3Ga, was In4) 3.63 -3.29 1.29 1.20 1.32 0.33", "O 98 (In4, was In3) 3.75 3.02 4.01 3.70 4.27 0.58", "In 21 (7 O, was 6 O) 3.78 -134 193 192 202 0.17", "O 136 (In2Ga) 3.80 5.55 5.22 4.89 5.44 0.88", "O 92 (In3Ga) 3.88 2.81 -2.73 -2.64 -2.81 0.68", "In 22 (5 O) 3.88 196 309 304 324 0.41"]}, "run_times": ["r²SCAN ground state, with core levels and field gradients, in VASP, 2 runs (180 to 181 atoms): 496 to 834 s each on 16 vCPUs (AMD EPYC).", "LAK ground state, with core levels and field gradients, in VASP (181 atoms): 1,101 s on 16 vCPUs (AMD EPYC).", "HSE06 ground state, with core levels and field gradients, in VASP (181 atoms): 3,018 s on 16 vCPUs (Intel Xeon)."]}